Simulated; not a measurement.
{"material": "amorphous SiO₂/largely crystalline HfO₂ with an oxide layer of Gd", "family": "dipole layers between amorphous silica and largely crystalline hafnia", "design": {"dopant": "Gd", "codopant": null, "share": 50}, "added_cations_1e14_per_cm2": {"Gd": 7.26}, "method": "Learned potentials made this structure. NEP89 quenched the two films, and PET-MAD relaxed them, and then, with every mass set to 25 u, melted the middle of the stack at 5000 K, held it at 3200 K for 4.5 ps, cooled it to 1400 K in 9 ps and then to 100 K, and relaxed it. r²SCAN in VASP at 420 eV (PAW, Γ point, dipole correction) then relaxed it for up to 12 steps, towards 0.12 eV/Å. Atoms tagged 0 stayed where the potentials put them, and those tagged 2 moved as one body. A threshold shift is the vacuum step of a blank, which is the same stack with a layer of HfO₂, less this stack's. The learned potential is poor for open 4f shells, so it melted Y in place of Gd, and only the DFT relaxation tells the two apart. There Gd is trivalent, with its 4f electrons held in the core, so their levels are left out of the gap. Our DFT code has no PAW file of Eu, Gd or Yb with 4f in the core, so VASP calculated these cells. The undoped ones are our DFT code's.", "check_against_measurements": "This method missed its check: for six elements, differences between mean shifts were 0.32 V off, where 0.25 was allowed and predicting no change gives 0.44. That supports a large change's direction, and not its size. The other quantities are unchecked. Measured with Gd alone, in other stacks: about −0.35 V from a cap of unknown dose, though +0.11 V without the gate's silicon overlayer (Caraveo-Frescas et al., Applied Physics Letters, 2012).", "limits": "There is no silicon channel, gate metal or fixed charge, and the layer was put at the interface by hand. The potentials have no explicit long-range electrostatics. PET-MAD's energies favour large dipoles more than r²SCAN's do, so it probably exaggerates differences between layers. The slab's free faces can set its gap. The melt's height is fixed by an assumed volume for each oxide, which the added thickness mostly repeats.", "note": "This is one small glass. Its step scatters from glass to glass by 0.6 to 1.2 V, depending on the layer, so only the mean of many is a prediction. A state's shares are of its weight inside VASP's PAW spheres, and another division would give other shares.", "zero_of_the_shifts": "The blank only adds HfO₂ to HfO₂, which should shift nothing, yet its vacuum step lies 0.26 ± 0.05 V from that of the stack with no layer, for an unknown cause. So the zero of these shifts is unsure by about that much, and those from the blank were mostly more negative than the measured ones.", "threshold_shift_of_all_cells_V": {"mean": -0.396, "standard_error": 0.07, "cells": 127, "mean_from_the_stack_with_no_layer": -0.132}, "r2SCAN": {"vacuum_step_hafnia_less_silica_eV": -0.338, "slab_gap_eV": 4.108, "highest_filled_state_shares": {"O": 0.95, "Si": 0.0, "Hf": 0.05, "Gd": 0.0}, "lowest_empty_state_shares": {"O": 0.29, "Si": 0.07, "Hf": 0.27, "Gd": 0.36}, "threshold_shift_V": -1.524, "largest_force_left_eV_per_angstrom": 0.165, "dopants": {"Gd": {"effective_coordination_number": 5.4, "oxygen_bond_angstrom": 2.29, "share_of_its_oxygens_on_Si": 0.45, "share_of_its_oxygens_on_Hf": 0.67}}, "Si_O_Si_bridges": 39, "oxygens_on_one_Si": 18, "O_O_bonds": 0}, "structure_from_the_learned_potentials": {"cell_angstrom": [10.5, 10.5, 29.0], "elements": "O O O O Si O Si O O O O O Si O O Si Si Si O Si Si O O O Si O Si O O Si O O O Si O O O O O Si Si O O Si O O O O O Si Si O O O O O O Si Si O Si O O O Si Si O O Si O O Si O Hf Hf O O O O O O O O O O O O Hf O O Hf Hf O O O Hf Hf O O Hf O Hf Hf O Hf Hf Hf Hf O O Hf O Hf O O O O O O O O O O Hf O O O O Hf Hf Hf Hf O O O O Hf O Hf O O Hf O O O Gd Gd O O O O O Gd O Gd O O O O Gd O Gd Gd Gd", "tags": "01001111001000010100011011110001001000001110110010001011111100011010110121211222221112211222122211121112112111222212111121112122211212222221211111111111111111111111", "positions_angstrom": [[7.958, 3.794, 7.54], [6.105, 8.513, 9.997], [5.118, 6.359, 5.24], [9.864, 5.05, 5.989], [2.95, 9.558, 9.539], [0.724, 3.225, 9.699], [4.677, 5.718, 12.658], [5.611, 9.844, 12.588], [9.252, 0.925, 7.691], [0.346, 1.408, 5.558], [4.463, 4.444, 11.63], [6.62, 9.999, 7.554], [1.799, 3.466, 8.502], [5.679, 4.941, 7.329], [5.818, 0.955, 5.381], [0.909, 0.547, 10.854], [1.825, 1.175, 6.236], [6.143, 6.88, 10.325], [1.164, 7.209, 6.447], [4.845, 2.131, 5.932], [5.746, 4.946, 5.696], [5.968, 3.709, 9.581], [10.07, 4.469, 14.317], [1.703, 10.051, 6.241], [0.538, 3.454, 11.293], [2.086, 1.142, 16.352], [9.663, 7.424, 12.133], [8.705, 8.754, 12.315], [5.318, 7.782, 7.57], [0.31, 5.913, 7.021], [3.46, 8.271, 5.895], [0.684, 1.882, 11.831], [8.858, 8.914, 8.72], [5.643, 9.071, 8.503], [0.116, 10.125, 17.368], [2.117, 8.838, 8.32], [7.311, 4.863, 5.231], [4.976, 3.59, 5.18], [1.847, 2.175, 7.524], [2.095, 8.552, 6.722], [9.017, 7.355, 9.21], [9.501, 3.867, 11.727], [5.827, 8.234, 14.779], [9.296, 1.217, 6.062], [0.863, 9.998, 12.058], [3.264, 3.868, 9.2], [4.357, 10.012, 8.821], [9.771, 6.56, 8.046], [1.57, 4.372, 12.02], [6.4, 3.652, 8.013], [5.002, 7.804, 5.97], [8.697, 2.614, 5.486], [7.611, 6.587, 9.66], [8.28, 0.032, 5.512], [7.582, 0.379, 9.903], [3.63, 9.833, 14.385], [3.361, 6.594, 12.959], [8.881, 0.03, 8.983], [5.198, 9.593, 14.127], [3.079, 8.712, 10.873], [6.719, 10.214, 5.917], [3.318, 1.574, 5.658], [5.481, 2.404, 7.442], [8.723, 6.226, 12.814], [9.02, 4.603, 13.092], [8.514, 4.124, 6.043], [10.09, 0.338, 9.997], [6.064, 8.851, 5.292], [4.559, 4.471, 9.991], [4.902, 6.058, 9.693], [1.253, 4.799, 7.753], [0.541, 1.103, 16.789], [6.38, 2.362, 21.997], [4.159, 9.456, 19.34], [7.844, 2.36, 23.389], [7.226, 2.74, 16.111], [5.148, 4.908, 19.575], [1.127, 5.863, 22.0], [1.127, 9.367, 21.996], [1.13, 2.366, 22.006], [9.102, 9.376, 21.799], [3.891, 7.616, 23.755], [0.475, 9.552, 14.627], [4.834, 2.272, 17.499], [10.264, 5.32, 17.415], [6.697, 4.108, 23.819], [3.854, 9.377, 21.8], [7.353, 10.069, 11.689], [10.358, 0.412, 20.11], [3.889, 4.114, 23.766], [5.267, 7.611, 22.29], [7.849, 5.86, 23.388], [3.753, 6.174, 17.666], [1.452, 7.615, 23.808], [9.105, 2.364, 21.807], [5.261, 0.613, 22.289], [3.466, 6.148, 19.746], [2.434, 4.646, 15.81], [4.466, 2.458, 14.912], [0.011, 0.616, 22.291], [2.538, 10.489, 19.045], [1.738, 6.0, 17.147], [0.994, 9.271, 19.279], [6.702, 7.611, 23.815], [10.043, 5.87, 19.422], [4.008, 0.945, 16.174], [7.849, 9.364, 23.385], [9.528, 2.268, 19.658], [5.518, 0.194, 20.076], [7.769, 1.317, 19.741], [2.599, 5.863, 23.385], [6.376, 9.362, 22.0], [2.598, 2.364, 23.394], [9.137, 4.115, 23.763], [8.254, 3.31, 18.373], [1.445, 0.613, 23.818], [10.128, 1.622, 15.509], [1.69, 5.494, 19.162], [8.111, 6.037, 19.219], [5.14, 7.566, 20.051], [9.136, 0.612, 23.764], [1.152, 7.002, 15.434], [10.262, 4.052, 20.227], [6.327, 6.277, 18.657], [6.694, 0.613, 23.814], [6.396, 5.735, 16.667], [3.887, 0.616, 23.762], [1.448, 4.117, 23.82], [0.014, 7.616, 22.287], [6.79, 1.983, 18.022], [10.37, 8.424, 16.075], [0.013, 4.112, 22.294], [2.64, 8.031, 19.717], [9.104, 5.866, 21.803], [9.141, 7.617, 23.756], [3.856, 5.861, 21.803], [2.598, 9.368, 23.384], [3.854, 2.368, 21.808], [5.261, 4.109, 22.294], [0.766, 7.797, 17.813], [6.378, 5.859, 22.003], [6.701, 9.2, 16.608], [10.358, 7.736, 20.206], [6.87, 8.309, 18.349], [5.943, 6.631, 11.958], [9.331, 3.574, 16.45], [7.027, 6.386, 14.671], [4.746, 9.773, 17.323], [8.368, 8.115, 15.806], [7.974, 0.952, 12.932], [2.22, 0.496, 9.934], [5.934, 0.211, 15.108], [2.31, 8.624, 12.907], [7.599, 4.166, 13.684], [1.599, 5.428, 13.888], [7.544, 0.246, 17.409], [5.192, 5.222, 14.126], [0.127, 2.24, 17.876], [9.914, 7.259, 10.547], [7.597, 9.732, 19.962], [0.568, 7.255, 12.852], [10.112, 0.627, 13.568], [4.551, 4.342, 16.271], [6.497, 2.297, 14.184]]}, "structure_after_r2SCAN": {"cell_angstrom": [10.5, 10.5, 29.0], "elements": "O O O O Si O Si O O O O O Si O O Si Si Si O Si Si O O O Si O Si O O Si O O O Si O O O O O Si Si O O Si O O O O O Si Si O O O O O O Si Si O Si O O O Si Si O O Si O O Si O Hf Hf O O O O O O O O O O O O Hf O O Hf Hf O O O Hf Hf O O Hf O Hf Hf O Hf Hf Hf Hf O O Hf O Hf O O O O O O O O O O Hf O O O O Hf Hf Hf Hf O O O O Hf O Hf O O Hf O O O Gd Gd O O O O O Gd O Gd O O O O Gd O Gd Gd Gd", "tags": "01001111001000010100011011110001001000001110110010001011111100011010110121211222221112211222122211121112112111222212111121112122211212222221211111111111111111111111", "positions_angstrom": [[7.958, 3.794, 7.54], [6.134, 8.498, 9.979], [5.118, 6.359, 5.24], [9.864, 5.05, 5.989], [2.964, 9.544, 9.542], [0.717, 3.169, 9.656], [4.812, 5.671, 12.666], [5.703, 9.705, 12.568], [9.252, 0.925, 7.691], [0.346, 1.408, 5.558], [4.531, 4.412, 11.632], [6.62, 9.999, 7.554], [1.799, 3.466, 8.502], [5.679, 4.941, 7.329], [5.818, 0.955, 5.381], [0.941, 0.523, 10.83], [1.825, 1.175, 6.236], [6.178, 6.862, 10.31], [1.164, 7.209, 6.447], [4.845, 2.131, 5.932], [5.746, 4.946, 5.696], [5.978, 3.699, 9.578], [10.192, 4.474, 14.223], [1.703, 10.051, 6.241], [0.593, 3.414, 11.249], [2.296, 1.033, 16.294], [9.779, 7.44, 12.114], [8.842, 8.794, 12.331], [5.318, 7.782, 7.57], [0.31, 5.913, 7.021], [3.46, 8.271, 5.895], [0.7, 1.851, 11.803], [8.858, 8.914, 8.72], [5.643, 9.071, 8.503], [0.292, 10.06, 17.277], [2.117, 8.838, 8.32], [7.311, 4.863, 5.231], [4.976, 3.59, 5.18], [1.847, 2.175, 7.524], [2.095, 8.552, 6.722], [9.038, 7.36, 9.21], [9.576, 3.896, 11.63], [6.015, 8.166, 14.77], [9.296, 1.217, 6.062], [0.955, 9.958, 12.014], [3.268, 3.872, 9.195], [4.357, 10.012, 8.821], [9.771, 6.56, 8.046], [1.68, 4.318, 11.907], [6.4, 3.652, 8.013], [5.002, 7.804, 5.97], [8.697, 2.614, 5.486], [7.643, 6.579, 9.64], [8.28, 0.032, 5.512], [7.586, 0.378, 9.893], [3.814, 9.764, 14.465], [3.515, 6.573, 12.949], [8.887, 0.03, 8.985], [5.367, 9.52, 14.138], [3.133, 8.698, 10.861], [6.719, 10.214, 5.917], [3.318, 1.574, 5.658], [5.481, 2.404, 7.442], [8.824, 6.235, 12.748], [9.133, 4.615, 13.008], [8.514, 4.124, 6.043], [10.1, 0.306, 10.003], [6.064, 8.851, 5.292], [4.567, 4.463, 9.996], [4.923, 6.048, 9.692], [1.253, 4.799, 7.753], [0.746, 1.025, 16.685], [6.746, 2.204, 21.85], [4.474, 9.309, 19.283], [8.211, 2.201, 23.243], [7.359, 2.698, 16.08], [5.407, 4.758, 19.291], [1.493, 5.704, 21.853], [1.494, 9.208, 21.85], [1.496, 2.207, 21.86], [9.469, 9.217, 21.652], [4.257, 7.458, 23.609], [0.708, 9.498, 14.568], [5.063, 2.108, 17.514], [10.498, 5.32, 17.343], [7.064, 3.949, 23.672], [4.22, 9.218, 21.654], [7.41, 10.016, 11.661], [10.67, 0.279, 19.98], [4.256, 3.956, 23.62], [5.633, 7.452, 22.144], [8.216, 5.701, 23.242], [3.98, 6.162, 17.551], [1.819, 7.457, 23.662], [9.472, 2.205, 21.661], [5.627, 0.454, 22.142], [3.749, 6.029, 19.616], [2.63, 4.552, 15.784], [4.578, 2.338, 14.951], [0.378, 0.457, 22.145], [2.871, 10.349, 18.925], [1.989, 5.972, 17.052], [1.327, 9.157, 19.186], [7.069, 7.452, 23.668], [10.327, 5.713, 19.37], [4.206, 0.807, 16.194], [8.216, 9.206, 23.239], [9.819, 2.136, 19.546], [5.849, 0.054, 19.962], [8.071, 1.188, 19.646], [2.966, 5.704, 23.239], [6.743, 9.203, 21.854], [2.964, 2.205, 23.247], [9.503, 3.956, 23.616], [8.501, 3.207, 18.334], [1.812, 0.454, 23.671], [10.33, 1.566, 15.415], [1.964, 5.422, 19.044], [8.398, 5.918, 19.176], [5.46, 7.403, 19.932], [9.503, 0.453, 23.617], [1.389, 6.951, 15.328], [10.616, 3.888, 20.1], [6.651, 6.175, 18.56], [7.06, 0.454, 23.668], [6.696, 5.61, 16.612], [4.254, 0.457, 23.616], [1.815, 3.958, 23.674], [0.381, 7.457, 22.14], [7.027, 1.881, 17.993], [10.624, 8.363, 16.001], [0.38, 3.954, 22.148], [2.953, 7.904, 19.66], [9.47, 5.707, 21.656], [9.508, 7.458, 23.609], [4.223, 5.702, 21.656], [2.965, 9.209, 23.237], [4.221, 2.209, 21.662], [5.628, 3.95, 22.147], [1.169, 7.812, 17.662], [6.744, 5.7, 21.857], [6.957, 9.139, 16.528], [10.686, 7.592, 20.059], [7.178, 8.179, 18.217], [6.052, 6.577, 11.934], [9.514, 3.544, 16.388], [7.22, 6.319, 14.628], [5.032, 9.628, 17.275], [8.62, 8.095, 15.699], [7.989, 0.911, 12.855], [2.232, 0.491, 9.888], [6.148, 0.146, 15.063], [2.421, 8.61, 12.971], [7.729, 4.14, 13.592], [1.794, 5.316, 13.838], [7.794, 0.183, 17.318], [5.339, 5.133, 14.107], [0.366, 2.179, 17.767], [9.966, 7.295, 10.519], [8.01, 9.578, 19.815], [0.678, 7.215, 12.816], [10.134, 0.509, 13.514], [4.765, 4.213, 16.366], [6.576, 2.299, 14.119]]}, "run_times": ["melt and quench of 2 cells with the learned potential PET-MAD, 64 runs (164 atoms): 2,354 to 4,982 s each on 4 vCPUs (AMD EPYC, Intel Xeon).", "r²SCAN relaxation in VASP, 128 runs (164 atoms): 1,077 to 14,718 s each on 16 vCPUs (AMD EPYC, Intel Xeon).", "HSE06 single point in VASP, 4 runs (164 atoms): 1,086 to 1,858 s each on 16 vCPUs (AMD EPYC)."]}